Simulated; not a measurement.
{"formula": "YAgSnS4", "space_group": "Imma", "property": "refractive index and optical absorption", "method": {"name": "r²SCAN by independent particles, moved to HSE06's gap, without excitons, local fields, phonons or spin–orbit coupling", "program": "dft", "known_error": "In our tests on 54 crystals with direct gaps over 1.2 eV, it missed the refractive index measured below the gap by 3% on average, while Abbe numbers were about a quarter too high, and absorption near the edge was often only half the measured."}, "notes": ["The onsets share the error of HSE06's gap. In our tests on 80 compounds of Cu or Ag, HSE06 missed the measured gap by 0.35 eV on average, and was usually too narrow.", "The remaining notes are on the crystal's structure and ground state.", "r²SCAN puts Cu's and Ag's filled d levels too high, so such a compound's gap is typically 0.6 to 1.1 eV too narrow, and can close."], "caution": "Some of these results are doubtful; see the notes after them.", "structure": {"cell": {"a": 7.694, "b": 7.899, "c": 11.025}, "sites": [["Ag", "4e", 0, 0.25, 0.6232], ["Y", "4a", 0, 0, 0], ["Sn", "4c", 0.25, 0.25, 0.25], ["S", "8h", 0, 0.0246, 0.2505], ["S", "8i", 0.2409, 0.25, 0.0178]], "relaxed_in": "r²SCAN", "starting_structure": "a calculated one from the Alexandria database"}, "values": {"refractive_index_at_long_wavelengths": 2.67, "electronic_permittivity": 7.11, "refractive_index_at_589_nm": 2.78, "refractive_index_at_589_nm_by_polarisation": {"along a": 2.75, "along b": 2.79, "along c": 2.81}, "birefringence_at_long_wavelengths": 0.073, "birefringence_at_589_nm": 0.06, "abbe_number": null, "onset_of_direct_absorption_at_1_per_μm_eV": 1.12, "onset_above_band_gap_eV": 0.23, "onset_of_direct_absorption_at_10_per_μm_eV": 2.75, "direct_absorption_at_589_nm_per_μm": 6.5, "efficiency_of_an_ideal_solar_cell_0.5_μm_thick_by_direct_absorption_percent": 25.1}, "ground_state": {"method": "r²SCAN", "program": "dft", "energy_above_hull_meV_per_atom": 21, "magnetic_order": "none"}, "notes_on_the_results": {"notes": ["Every transition is moved up by 0.52 eV, which makes the least direct gap 0.90 eV, as in HSE06. That is also its band gap.", "The transition across r²SCAN's least direct gap, at Γ, is weak: its Kane energy 2|p|²/m is 0.19 eV, as a mean over polarisations (0.57 along a, 0.00 along b and 0.00 along c). The first transition at that point whose mean Kane energy is 1 eV or more lies 0.22 eV higher.", "The polarisations' onsets lie close together: their spread, from where one reaches 1 per μm to where all do, is 0.07 eV.", "Up to 8 eV, the mean ε₂, smoothed, has peaks of 7.8 at 4.9 eV and 8.6 at 6.8 eV.", "Light of 589 nm lies above the direct gap, so the index there is the real part of a complex one, which we haven't tested and which can change fast with the wavelength. The mean index rises by 0.0038 from 656 to 486 nm, for an Abbe number of 463.5, which doesn't count, since the crystal absorbs at or near those wavelengths.", "Sunlight (AM1.5G) offers 52.1 mA/cm² above the band gap of 0.90 eV, of which a film 500 nm thick on a mirror, with no reflection at its front, absorbs 44.9. With only the radiative loss of a perfect absorber with that gap, a film's efficiency would be 25.1%. That is as uncertain as the absorption near the edge.", "The shift exceeds the gap that it corrects, so the strength of the absorption near the edge is uncertain."]}, "run_times": {"this_property": ["HSE06 single point with band energies (14 atoms, 48 k-points, bands at 2 k-points): 33 s on 16 vCPUs (AMD EPYC).", "HSE06 single point (14 atoms, 48 k-points): 63 s on 16 vCPUs (AMD EPYC).", "r²SCAN single point with independent-particle optics, 2 runs (14 atoms, 5×5×5 k-mesh): 28 s (1 k-point for the optics, 28 empty bands) and 16 min (72 empty bands) on 4 vCPUs (AMD EPYC).", "Together these used 91 vCPU-minutes."]}}